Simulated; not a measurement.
{"step": "(CH3)2NNH2* → N(CH3)2* + NH2*", "covered_by": "NH*, 8 in the cell, or 7.9 a nm²", "face": "Rh(111)", "about": "Part of a network of reactions for the thermal atomic layer deposition of Rh on itself. The slab was cut from the crystal at rev-vdW-DF2's lattice (a = 3.811 Å), and is 6.6 Å thick, with its lowest 50% of atoms held. In rev-vdW-DF2's tests of this slab with Cl, CO and an adatom, a finer k-mesh than the energies' moved an energy of adsorption by up to 0.01 eV (0.6%), a wider cell (where the site was the same) by 0.04 eV (2.1%), and more held layers by 0.06 eV (3.0%), where the percentages are of those energies' mean size. The clean slab has no moment in rev-vdW-DF2, but r²SCAN+rVV10 has a magnetic state that is 3 meV an atom lower, which isn't used.", "method": "Plane-wave PAW DFT in our DFT code. rev-vdW-DF2 made the structures and vibrations, from starts that learned potentials proposed, and r²SCAN+rVV10, optB88-vdW and RPBE are single points on those structures. optB88-vdW is close kin to rev-vdW-DF2, so their agreement shows little. RPBE has no dispersion, so it binds large fragments too weakly, to the slab and to each other. A star marks what is adsorbed. Energies are electronic, with no zero-point energy unless they say so. PET-MAD ran with D3 dispersion. The slab is Rh64, with its lowest 32 atoms held, in a cell of 1.01 nm² by 25 Å, with a dipole correction. Its k-mesh is 2×2 shifted for structures and 3×3 shifted for energies, which are extrapolated from a Gaussian smearing of 0.2 eV. Each energy had a search for lower electronic states. rev-vdW-DF2's also tested for a magnet, and the other methods have spin only where it found one. In a bond or a structure the slab's atoms are marked (s) and the layer's (l), and z is from the slab's highest atom under the layer alone. Atoms count as bonded within 1.22 times the sum of their covalent radii plus 0.1 Å, and hollows of different stacking aren't told apart. Wavenumbers are with the slab held still, so by the reduced mass the stretch of a bond to one of its atoms is too low, by up to about half where that atom is much the lighter. The layer is held still too, so the stretch of a heavy atom's bond to one of its light atoms can be several times too low. The layer's copies are spectators, and whatever the equation names is added to them. Every structure has that same count, which stay whole on the slab but are arranged anew, and its energy is taken against the layer alone, as its own search arranged it, which needn't be the lowest way. What is added can squeeze the spectators into the rest of a small cell, which can cost more than on a wide face at this coverage. Only a metal atom that is added, bare or in a complex, may bond to spectators, and not if one of its ligands is their like. Any other bond to one counts as another species, and so as another step. Whether such a layer would form, or last at a process's temperature, isn't tested here. Each reactant and product is at its lowest found, in a cell of its own with the whole layer.", "the_layer_alone_in_rev-vdW-DF2": {"copies_by_their_bonds": {"N to 3 Rh": 8}}, "search": "The learned potential PET-MAD began 18 scans and 40 guesses with the bonds half made, tried tops in 64 further arrangements of the spectators, and refined the lowest. DFT tried 3 of its lowest paths, and a lower one may exist. Moves between sites, of the spectators too, are taken to be faster than the step.", "known_errors": ["Against 15 barriers of small molecules on Ru, Rh, Ir and NiAl, derived from measurements (three are those of functionals that match molecular beams, one of them RPBE), the mean absolute error was 0.41 eV (46% of the mean size) in rev-vdW-DF2, 0.50 (55%) in r²SCAN+rVV10, 0.35 (39%) in optB88-vdW and 0.16 (18%) in RPBE. On average rev-vdW-DF2 put the 7 from the gas 0.56 eV (77%) too low, the 5 splittings on the surface 0.29 eV (31%) too low and the 3 recombinations 0.28 eV (22%) too high. In rev-vdW-DF2, 29 differences between them of over 0.2 eV (0.87 on average) were 58% off, and 86% had the right sign. So rev-vdW-DF2 missed our pass mark (0.2 eV and 25%, with differences under 50% off and 85% right in sign). RPBE met it. Trends between faces are barely tested. No measured case had a halogen, a precursor or a large ligand, or was on Mo or a silicide.", "That check is of clean faces. Among spectators only two values were checked, water's binding among O on Ru and CO's barrier to burning among O on Rh (with 0.44 of a layer, against the measured 0.5), and the mean absolute error was 0.18 eV (20% of the mean size) in rev-vdW-DF2, 0.33 (37%) in r²SCAN+rVV10, 0.18 (21%) in optB88-vdW and 0.27 (30%) in RPBE. These are too few for a pass.", "A lower arrangement may exist. A fragment that is no step's reactant has seldom had such a start.", "Of 161 random states and tops on covered faces, a search twice as long from another seed found one lower by over 0.1 eV for 29 (18%), by 1.12 eV at most, and only a higher one for 25. It found one for 1 of the 2 that had none.", "In 14 random cases with no spin in the narrower cells, VASP's r²SCAN+rVV10 gave the saddles' heights over their two ends within 0.008 eV of this program's on average (1.0% of their mean size), and 0.04 eV at worst."], "outcome": "The top is a saddle that was converged on DFT's forces, with a negative curvature along its mode. DFT relaxations from its two sides gave the structures before and after it. Those could stop at 0.05 eV/Å, so either may be a shelf and no true minimum.", "top_above_the_reactants_eV": {"covered": {"rev-vdW-DF2": 1.3, "r²SCAN+rVV10": 1.15, "optB88-vdW": 1.31, "RPBE": 2.42, "range": "1.27 eV, 82% of their mean size (0.16 eV without RPBE)"}, "clean": {"rev-vdW-DF2": 0.38, "r²SCAN+rVV10": 0.48, "optB88-vdW": 0.33, "RPBE": 0.33}}, "top_above_the_free_molecule_eV": {"covered": {"rev-vdW-DF2": 0.65, "r²SCAN+rVV10": 0.4, "optB88-vdW": 0.56, "RPBE": 2.45, "range": "2.05 eV, 202% of their mean size (0.25 eV without RPBE)", "signs": "agree"}, "clean": {"rev-vdW-DF2": -1.32, "r²SCAN+rVV10": -1.5, "optB88-vdW": -1.4, "RPBE": -0.03}}, "rise_of_the_top_from_the_clean_face_eV": {"rev-vdW-DF2": 1.97, "r²SCAN+rVV10": 1.9, "optB88-vdW": 1.96, "RPBE": 2.49, "range": "0.59 eV, 28% of their mean size (0.07 eV without RPBE)", "signs": "agree"}, "rates": {"about": "By transition-state theory, at kT/h over the highest in free energy of the top and the two sides, with no tunnelling, diffusion or count of equivalent paths. Where two fragments meet, a constant is per site, and is to be multiplied by both coverages. The adsorbate's atoms vibrate harmonically on a rigid slab, with imaginary modes and those under 50 cm⁻¹ raised to that, which understates the entropy of what is loosely bound. They leave out the layer's own vibrations and the entropy of its arrangements. The products apart have no energy here, so no rise to them is counted.", "°C": [200, 300, 400], "forward": {"rev-vdW-DF2_zero_point_change_to_the_top_eV": -0.06, "rev-vdW-DF2_prefactor_over_the_top_at_300_°C_per_s": "1.1e+11", "log10_rate_constant_per_s": {"rev-vdW-DF2": [-2.1, 0.2, 1.8], "r²SCAN+rVV10": [-0.5, 1.5, 3.0], "optB88-vdW": [-2.2, 0.1, 1.7], "RPBE": [-14.0, -9.7, -6.6], "range": [13.5, 11.2, 9.6], "range_without_RPBE": [1.7, 1.4, 1.3]}}, "from_the_gas": {"about": "Of an ideal gas that is trapped at every collision, and then either leaves or takes this step, on 15 sites a nm². It assumes a free way to where the path begins, which may be a ready hole in the layer, so the real chance may be orders of magnitude lower.", "collisions_per_site_and_s_at_10_Pa": [10000.0, 9500.0, 8700.0], "log10_chance_per_collision_if_the_way_in_is_free": {"rev-vdW-DF2": [-12.3, -11.1, -10.1], "r²SCAN+rVV10": [-9.7, -8.9, -8.2], "optB88-vdW": [-11.5, -10.3, -9.5], "RPBE": [-31.6, -27.0, -23.6], "range": [21.9, 18.1, 15.4], "range_without_RPBE": [2.6, 2.2, 1.9]}}}, "in_rev-vdW-DF2": {"apart": {"(CH3)2NNH2*": "it lies clear of the slab", "NH2*": "N to 2 Rh"}, "along_the_path": {"before": {"eV_against_the_top_on_the_structures_mesh": -0.33, "parting_N5–N10_Å": 1.48, "bonded": "N to 1 Rh (×2)"}, "top": {"eV_against_the_top_on_the_structures_mesh": 0.0, "parting_N5–N10_Å": 1.93, "bonded": "N to 1 Rh (×2)"}, "after": {"eV_against_the_top_on_the_structures_mesh": -0.26, "parting_N5–N10_Å": 2.88, "bonded": "N to 1 Rh (×2)"}}, "at_the_top": {"bonds_to_the_slab_Å": {"N5–Rh(s)": [2.09], "N10–Rh(s)": [1.98]}, "own_bonds_Å": {"C1–N5": 1.46, "N5–C6": 1.46}, "bader_charge_e": -0.1, "bader_charges_e": {"C1": 0.3, "N5": -0.72, "C6": 0.3, "N10": -0.75}, "work_function_eV": {"the_layer_alone": 2.96, "with_it": 2.57}, "wavenumbers_cm-1": "291i 115 156 174 227 235 286 296 332 368 470 498 579 772 814 880 989 1050 1096 1143 1181 1353 1370 1395 1410 1414 1421 1435 2852 2861 2932 2933 2973 2998 3287 3409", "to_the_nearest_spectators_Å": ["H8–H(l) 1.98", "H12–H(l) 2.12", "H11–N(l) 2.40"], "structure_Å": "C1 0.00 0.00 2.82; H2 0.57 0.78 2.28; H3 0.65 -0.89 2.89; H4 -0.28 0.33 3.84; N5 -1.19 -0.35 2.04; C6 -2.09 -1.15 2.87; H7 -2.98 -1.43 2.29; H8 -1.57 -2.07 3.18; H9 -2.36 -0.60 3.79; N10 -2.11 1.33 1.83; H11 -1.49 1.97 2.33; H12 -2.97 1.16 2.38; Rh(s) -0.96 -0.69 -0.01; Rh(s) -2.29 1.56 -0.13; H(l) -1.07 -3.70 2.16; H(l) -4.79 0.09 2.18; N(l) 0.25 3.11 1.12"}}, "notes": ["(CH3)2NNH2* is bound differently on the clean face (N to 1 Rh (×2)), so the two faces' values are of unlike states."], "run_times": ["a search for a fragment's layers with the learned potential PET-MAD (104 atoms): 1,187 s on 16 vCPUs (AMD EPYC).", "anneals by molecular dynamics, and relaxations with a learned potential, and not DFT (80 atoms): 91 s on one shared H100.", "relaxations with a learned potential, and not DFT (80 atoms): 1 s on one shared H100.", "rev-vdW-DF2 relaxation of a slab in our DFT code, 5 runs (80 atoms): 41 to 75 s each on 16 vCPUs (AMD EPYC).", "rev-vdW-DF2 single point on a slab in our DFT code, with a search for lower electronic states, 4 runs (80 to 92 atoms): 19 to 631 s each on 16 vCPUs (AMD EPYC, Intel Xeon).", "a search for a fragment's poses with the learned potential PET-MAD (76 atoms): 372 s on 16 vCPUs (AMD EPYC).", "a search for a step's saddles with the learned potential PET-MAD, 2 runs (76 to 92 atoms): 1,178 to 1,778 s each on 16 vCPUs (AMD EPYC, Intel Xeon).", "a search for a fragment's poses among spectators with the learned potential PET-MAD (92 atoms): 327 s on 16 vCPUs (AMD EPYC).", "rev-vdW-DF2 search for a saddle and its ends in our DFT code, with the learned potential PET-MAD choosing the steps (92 atoms): 801 s on 16 vCPUs (AMD EPYC).", "r²SCAN+rVV10 single point on a slab in our DFT code, with a search for lower electronic states, 2 runs (80 to 92 atoms): 146 to 554 s each on 16 vCPUs (AMD EPYC, Intel Xeon).", "optB88-vdW single point on a slab in our DFT code, with a search for lower electronic states, 2 runs (80 to 92 atoms): 44 to 126 s each on 16 vCPUs (AMD EPYC, Intel Xeon).", "RPBE single point on a slab in our DFT code, with a search for lower electronic states, 2 runs (80 to 92 atoms): 35 to 67 s each on 16 vCPUs (AMD EPYC).", "rev-vdW-DF2 force constants of an adsorbate by finite differences in our DFT code, 2 runs (92 atoms): 866 to 1,829 s each on 16 vCPUs (Intel Xeon)."]}